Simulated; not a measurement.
{"series": "A film of a tetragonal (P4mm) perovskite-type crystal (001), 17 cation planes thick, ending in AO, at the polar bulk's lattice, between NiO₂-ended LaNiO₃(001) electrodes", "what_changes": "the film", "about": "These values are gathered from the members' own records, and the series may have further members that aren't given here. A pair of members is compared in the methods that have both. The methods disagree on it if two put it in opposite orders, each by more than any stated margin, and it's otherwise too close to tell if one is within that margin. Signs are counted likewise. A percentage is null where the mean size is within the margin. Agreement between methods doesn't show that they're right.", "quantities": [{"quantity": "the electron barrier at the top electrode, with the polarisation pointing towards it, with HSE06's band edges, in eV", "methods_and_checks": ["Each is a shorted, periodic stack at 0 K, relaxed in r²SCAN+rVV10 in VASP from one domain, with interfaces that the learned potential PET-MAD proposed. The other methods are single points on that structure. The electrodes are strained onto the film, by amounts and in cells that can differ between members. An alloy is one ordered arrangement. A stack with an electrode of pure Fe, Co or Ni has collinear spin, and any other has no spin, even if it's magnetic. A barrier is the distance from the Fermi level to the film's band edge, extrapolated to its outermost cations along the straight line of the electrostatic potential at its middle's atoms, whose slope is the field. In a polar (001) fluorite that line is fitted with a tail from each face, which falls to 31% a plane, so its field is the one that the middle would have without the faces' distortions. The values with HSE06's edges are r²SCAN+rVV10's, moved by HSE06's shift of the edge in the film's bulk, so for one bulk their changes are r²SCAN+rVV10's own. These ideal interfaces miss our marks against measured ones, which are rough, oxidised and full of defects. Our 52 barriers with HSE06's edges are a mean of 0.6 eV (28%) off, counting three that we couldn't calculate as wholly wrong, and their changes between electrodes 0.47 eV (94%), with 71% of signs right. In GaN the Fermi level always came out too near the valence band, by up to 1.2 eV. In our own tests, HSE06 in the whole stack differed from its edges alone by a mean of 0.15 eV, and by up to 0.7 (25%). An electrode twice as thick moved two stacks' barriers by up to 0.07 eV (3%), and Quantum ESPRESSO matched VASP's PBEsol barriers to a mean of 0.01 eV (under 1%). Faces of nearly the same energy can have very different barriers, and the search can miss a lower one. Between HfO₂, Hf₀.₅Zr₀.₅O₂ and ZrO₂ on one electrode, beyond the usual shift between those films, 30% of the barriers differed by over 0.25 eV (14% of their mean), and the worst by 2.5 eV, which can reverse the change on switching. So such a difference may come from the face that was found, and not from the film or electrode."], "members": [{"member": "BaTiO₃", "note": "Its cell has 16 Å², with an electrode strained by up to 4%. It has doubts on spin and carriers that may spill into the film in r²SCAN+rVV10.", "HSE06's edges on r²SCAN+rVV10's line-up": 1.72}, {"member": "KNbO₃", "note": "Its cell has 16 Å², with an electrode strained by up to 5%. It has doubts on spin. ", "HSE06's edges on r²SCAN+rVV10's line-up": 1.63}, {"member": "PbZr₀.₅Ti₀.₅O₃", "note": "Its cell has 32 Å², with an electrode strained by up to 5%. Symmetry holds its faces, which may be at a saddle point. It has doubts on spin. ", "HSE06's edges on r²SCAN+rVV10's line-up": 1.97}]}, {"quantity": "the electron barrier at the top electrode, with the polarisation pointing towards it, in eV", "methods_and_checks": ["Each is a shorted, periodic stack at 0 K, relaxed in r²SCAN+rVV10 in VASP from one domain, with interfaces that the learned potential PET-MAD proposed. The other methods are single points on that structure. The electrodes are strained onto the film, by amounts and in cells that can differ between members. An alloy is one ordered arrangement. A stack with an electrode of pure Fe, Co or Ni has collinear spin, and any other has no spin, even if it's magnetic. A barrier is the distance from the Fermi level to the film's band edge, extrapolated to its outermost cations along the straight line of the electrostatic potential at its middle's atoms, whose slope is the field. In a polar (001) fluorite that line is fitted with a tail from each face, which falls to 31% a plane, so its field is the one that the middle would have without the faces' distortions. These ideal interfaces miss our marks against measured ones, which are rough, oxidised and full of defects. Our 52 barriers with HSE06's edges are a mean of 0.6 eV (28%) off, counting three that we couldn't calculate as wholly wrong, and their changes between electrodes 0.47 eV (94%), with 71% of signs right. In GaN the Fermi level always came out too near the valence band, by up to 1.2 eV. In our own tests, HSE06 in the whole stack differed from its edges alone by a mean of 0.15 eV, and by up to 0.7 (25%). An electrode twice as thick moved two stacks' barriers by up to 0.07 eV (3%), and Quantum ESPRESSO matched VASP's PBEsol barriers to a mean of 0.01 eV (under 1%). Faces of nearly the same energy can have very different barriers, and the search can miss a lower one. Between HfO₂, Hf₀.₅Zr₀.₅O₂ and ZrO₂ on one electrode, beyond the usual shift between those films, 30% of the barriers differed by over 0.25 eV (14% of their mean), and the worst by 2.5 eV, which can reverse the change on switching. So such a difference may come from the face that was found, and not from the film or electrode."], "members": [{"member": "BaTiO₃", "note": "Its cell has 16 Å², with an electrode strained by up to 4%. It has doubts on spin and carriers that may spill into the film in r²SCAN+rVV10.", "r²SCAN+rVV10": 1.33, "PBEsol": 1.15, "LDA": 1.11}, {"member": "KNbO₃", "note": "Its cell has 16 Å², with an electrode strained by up to 5%. It has doubts on spin. ", "r²SCAN+rVV10": 1.41, "PBEsol": 1.11, "LDA": 1.1, "RPBE": 1.16}, {"member": "PbZr₀.₅Ti₀.₅O₃", "note": "Its cell has 32 Å², with an electrode strained by up to 5%. Symmetry holds its faces, which may be at a saddle point. It has doubts on spin. ", "r²SCAN+rVV10": 1.66, "PBEsol": 1.52, "LDA": 1.51, "RPBE": 1.53}]}, {"quantity": "the electron barrier at the top electrode, with the polarisation pointing away from it, with HSE06's band edges, in eV", "methods_and_checks": ["Each is a shorted, periodic stack at 0 K, relaxed in r²SCAN+rVV10 in VASP from one domain, with interfaces that the learned potential PET-MAD proposed. The other methods are single points on that structure. The electrodes are strained onto the film, by amounts and in cells that can differ between members. An alloy is one ordered arrangement. A stack with an electrode of pure Fe, Co or Ni has collinear spin, and any other has no spin, even if it's magnetic. A barrier is the distance from the Fermi level to the film's band edge, extrapolated to its outermost cations along the straight line of the electrostatic potential at its middle's atoms, whose slope is the field. In a polar (001) fluorite that line is fitted with a tail from each face, which falls to 31% a plane, so its field is the one that the middle would have without the faces' distortions. The values with HSE06's edges are r²SCAN+rVV10's, moved by HSE06's shift of the edge in the film's bulk, so for one bulk their changes are r²SCAN+rVV10's own. These ideal interfaces miss our marks against measured ones, which are rough, oxidised and full of defects. Our 52 barriers with HSE06's edges are a mean of 0.6 eV (28%) off, counting three that we couldn't calculate as wholly wrong, and their changes between electrodes 0.47 eV (94%), with 71% of signs right. In GaN the Fermi level always came out too near the valence band, by up to 1.2 eV. In our own tests, HSE06 in the whole stack differed from its edges alone by a mean of 0.15 eV, and by up to 0.7 (25%). An electrode twice as thick moved two stacks' barriers by up to 0.07 eV (3%), and Quantum ESPRESSO matched VASP's PBEsol barriers to a mean of 0.01 eV (under 1%). Faces of nearly the same energy can have very different barriers, and the search can miss a lower one. Between HfO₂, Hf₀.₅Zr₀.₅O₂ and ZrO₂ on one electrode, beyond the usual shift between those films, 30% of the barriers differed by over 0.25 eV (14% of their mean), and the worst by 2.5 eV, which can reverse the change on switching. So such a difference may come from the face that was found, and not from the film or electrode."], "members": [{"member": "BaTiO₃", "note": "Its cell has 16 Å², with an electrode strained by up to 4%. It has doubts on spin and carriers that may spill into the film in r²SCAN+rVV10.", "HSE06's edges on r²SCAN+rVV10's line-up": 2.48}, {"member": "KNbO₃", "note": "Its cell has 16 Å², with an electrode strained by up to 5%. It has doubts on spin. "}, {"member": "PbZr₀.₅Ti₀.₅O₃", "note": "Its cell has 32 Å², with an electrode strained by up to 5%. Symmetry holds its faces, which may be at a saddle point. It has doubts on spin. "}]}, {"quantity": "the electron barrier at the top electrode, with the polarisation pointing away from it, in eV", "methods_and_checks": ["Each is a shorted, periodic stack at 0 K, relaxed in r²SCAN+rVV10 in VASP from one domain, with interfaces that the learned potential PET-MAD proposed. The other methods are single points on that structure. The electrodes are strained onto the film, by amounts and in cells that can differ between members. An alloy is one ordered arrangement. A stack with an electrode of pure Fe, Co or Ni has collinear spin, and any other has no spin, even if it's magnetic. A barrier is the distance from the Fermi level to the film's band edge, extrapolated to its outermost cations along the straight line of the electrostatic potential at its middle's atoms, whose slope is the field. In a polar (001) fluorite that line is fitted with a tail from each face, which falls to 31% a plane, so its field is the one that the middle would have without the faces' distortions. These ideal interfaces miss our marks against measured ones, which are rough, oxidised and full of defects. Our 52 barriers with HSE06's edges are a mean of 0.6 eV (28%) off, counting three that we couldn't calculate as wholly wrong, and their changes between electrodes 0.47 eV (94%), with 71% of signs right. In GaN the Fermi level always came out too near the valence band, by up to 1.2 eV. In our own tests, HSE06 in the whole stack differed from its edges alone by a mean of 0.15 eV, and by up to 0.7 (25%). An electrode twice as thick moved two stacks' barriers by up to 0.07 eV (3%), and Quantum ESPRESSO matched VASP's PBEsol barriers to a mean of 0.01 eV (under 1%). Faces of nearly the same energy can have very different barriers, and the search can miss a lower one. Between HfO₂, Hf₀.₅Zr₀.₅O₂ and ZrO₂ on one electrode, beyond the usual shift between those films, 30% of the barriers differed by over 0.25 eV (14% of their mean), and the worst by 2.5 eV, which can reverse the change on switching. So such a difference may come from the face that was found, and not from the film or electrode."], "members": [{"member": "BaTiO₃", "note": "Its cell has 16 Å², with an electrode strained by up to 4%. It has doubts on spin and carriers that may spill into the film in r²SCAN+rVV10.", "r²SCAN+rVV10": 2.09, "PBEsol": 1.66, "LDA": 1.61, "RPBE": 1.75}, {"member": "KNbO₃", "note": "Its cell has 16 Å², with an electrode strained by up to 5%. It has doubts on spin. ", "r²SCAN+rVV10": 2.2, "PBEsol": 1.71, "LDA": 1.68, "RPBE": 1.81}, {"member": "PbZr₀.₅Ti₀.₅O₃", "note": "Its cell has 32 Å², with an electrode strained by up to 5%. Symmetry holds its faces, which may be at a saddle point. It has doubts on spin. ", "r²SCAN+rVV10": 3.1, "PBEsol": 2.61, "LDA": 2.54, "RPBE": 2.71}], "agreement": {"margin": 0.05, "all methods": {"on_each_member's_sign": {"agree": 3, "disagree": 0}, "on_each_pair's_order": {"agree": 2, "disagree": 0, "too_close_to_tell": 1}}, "PBEsol against r²SCAN+rVV10": {"on_each_member's_sign": {"agree": 3, "disagree": 0}, "on_each_pair's_order": {"agree": 2, "disagree": 0, "too_close_to_tell": 1}, "mean_difference": -0.47, "mean_absolute_difference_as_percent_of_the_mean_size": 19.1, "mean_absolute_difference_in_changes_between_members_as_percent_of_their_mean_size": 5.9}, "LDA against r²SCAN+rVV10": {"on_each_member's_sign": {"agree": 3, "disagree": 0}, "on_each_pair's_order": {"agree": 3, "disagree": 0}, "mean_difference": -0.52, "mean_absolute_difference_as_percent_of_the_mean_size": 21.1, "mean_absolute_difference_in_changes_between_members_as_percent_of_their_mean_size": 7.9}, "RPBE against r²SCAN+rVV10": {"on_each_member's_sign": {"agree": 3, "disagree": 0}, "on_each_pair's_order": {"agree": 3, "disagree": 0}, "mean_difference": -0.373, "mean_absolute_difference_as_percent_of_the_mean_size": 15.2, "mean_absolute_difference_in_changes_between_members_as_percent_of_their_mean_size": 5.0}}}, {"quantity": "the upward polarisation in the film's middle, as a share of the bulk's at the same strain, after relaxing from the upward state", "methods_and_checks": ["Each is a shorted, periodic stack at 0 K, relaxed in r²SCAN+rVV10 in VASP from one domain, with interfaces that the learned potential PET-MAD proposed. The other methods are single points on that structure. The electrodes are strained onto the film, by amounts and in cells that can differ between members. An alloy is one ordered arrangement. A stack with an electrode of pure Fe, Co or Ni has collinear spin, and any other has no spin, even if it's magnetic. The barriers' changes on switching also miss our mark. Eight are a mean of 0.7 eV (130%) from measured ones, which is worse than guessing no change. SrRuO₃'s screening length on BaTiO₃ is 2.1 and 3.4 times two measured ones. An electrode twice as thick moved two stacks' changes by 0.05 eV (14 and 10%). Faces of nearly the same energy can have very different barriers, and the search can miss a lower one. Between HfO₂, Hf₀.₅Zr₀.₅O₂ and ZrO₂ on one electrode, beyond the usual shift between those films, 30% of the barriers differed by over 0.25 eV (14% of their mean), and the worst by 2.5 eV, which can reverse the change on switching. So such a difference may come from the face that was found, and not from the film or electrode."], "members": [{"member": "BaTiO₃", "note": "Its cell has 16 Å², with an electrode strained by up to 4%. It has doubts on spin and carriers that may spill into the film in r²SCAN+rVV10.", "r²SCAN+rVV10": 0.67}, {"member": "KNbO₃", "note": "Its cell has 16 Å², with an electrode strained by up to 5%. It has doubts on spin. ", "r²SCAN+rVV10": 0.76}, {"member": "PbZr₀.₅Ti₀.₅O₃", "note": "Its cell has 32 Å², with an electrode strained by up to 5%. Symmetry holds its faces, which may be at a saddle point. It has doubts on spin. ", "r²SCAN+rVV10": 0.88}]}, {"quantity": "the top electrode's electron barrier with the polarisation pointing away from it, less that with it pointing towards it, in eV", "methods_and_checks": ["Each is a shorted, periodic stack at 0 K, relaxed in r²SCAN+rVV10 in VASP from one domain, with interfaces that the learned potential PET-MAD proposed. The other methods are single points on that structure. The electrodes are strained onto the film, by amounts and in cells that can differ between members. An alloy is one ordered arrangement. A stack with an electrode of pure Fe, Co or Ni has collinear spin, and any other has no spin, even if it's magnetic. A barrier is the distance from the Fermi level to the film's band edge, extrapolated to its outermost cations along the straight line of the electrostatic potential at its middle's atoms, whose slope is the field. In a polar (001) fluorite that line is fitted with a tail from each face, which falls to 31% a plane, so its field is the one that the middle would have without the faces' distortions. A cubic electrode on a perovskite starts from one registry in both polarities, and otherwise each polarity has its own lowest interfaces. A change in their bonding can outweigh the imperfect screening, and reverse the sign. The barriers' changes on switching also miss our mark. Eight are a mean of 0.7 eV (130%) from measured ones, which is worse than guessing no change. SrRuO₃'s screening length on BaTiO₃ is 2.1 and 3.4 times two measured ones. An electrode twice as thick moved two stacks' changes by 0.05 eV (14 and 10%). Faces of nearly the same energy can have very different barriers, and the search can miss a lower one. Between HfO₂, Hf₀.₅Zr₀.₅O₂ and ZrO₂ on one electrode, beyond the usual shift between those films, 30% of the barriers differed by over 0.25 eV (14% of their mean), and the worst by 2.5 eV, which can reverse the change on switching. So such a difference may come from the face that was found, and not from the film or electrode."], "members": [{"member": "BaTiO₃", "note": "Its cell has 16 Å², with an electrode strained by up to 4%. It has doubts on spin and carriers that may spill into the film in r²SCAN+rVV10.", "r²SCAN+rVV10": 0.76, "PBEsol": 0.52, "LDA": 0.5, "RPBE": 0.57}, {"member": "KNbO₃", "note": "Its cell has 16 Å², with an electrode strained by up to 5%. It has doubts on spin. "}, {"member": "PbZr₀.₅Ti₀.₅O₃", "note": "Its cell has 32 Å², with an electrode strained by up to 5%. Symmetry holds its faces, which may be at a saddle point. It has doubts on spin. "}]}, {"quantity": "the top electrode's effective screening length, in Å", "methods_and_checks": ["Each is a shorted, periodic stack at 0 K, relaxed in r²SCAN+rVV10 in VASP from one domain, with interfaces that the learned potential PET-MAD proposed. The other methods are single points on that structure. The electrodes are strained onto the film, by amounts and in cells that can differ between members. An alloy is one ordered arrangement. A stack with an electrode of pure Fe, Co or Ni has collinear spin, and any other has no spin, even if it's magnetic. A barrier is the distance from the Fermi level to the film's band edge, extrapolated to its outermost cations along the straight line of the electrostatic potential at its middle's atoms, whose slope is the field. In a polar (001) fluorite that line is fitted with a tail from each face, which falls to 31% a plane, so its field is the one that the middle would have without the faces' distortions. The effective screening length is ε₀ times the barrier's change on switching, over the displacement field's. A cubic electrode on a perovskite starts from one registry in both polarities, and otherwise each polarity has its own lowest interfaces. A change in their bonding can outweigh the imperfect screening, and reverse the sign. The barriers' changes on switching also miss our mark. Eight are a mean of 0.7 eV (130%) from measured ones, which is worse than guessing no change. SrRuO₃'s screening length on BaTiO₃ is 2.1 and 3.4 times two measured ones. An electrode twice as thick moved two stacks' changes by 0.05 eV (14 and 10%). Faces of nearly the same energy can have very different barriers, and the search can miss a lower one. Between HfO₂, Hf₀.₅Zr₀.₅O₂ and ZrO₂ on one electrode, beyond the usual shift between those films, 30% of the barriers differed by over 0.25 eV (14% of their mean), and the worst by 2.5 eV, which can reverse the change on switching. So such a difference may come from the face that was found, and not from the film or electrode."], "members": [{"member": "BaTiO₃", "note": "Its cell has 16 Å², with an electrode strained by up to 4%. It has doubts on spin and carriers that may spill into the film in r²SCAN+rVV10.", "r²SCAN+rVV10": 0.154}, {"member": "KNbO₃", "note": "Its cell has 16 Å², with an electrode strained by up to 5%. It has doubts on spin. "}, {"member": "PbZr₀.₅Ti₀.₅O₃", "note": "Its cell has 32 Å², with an electrode strained by up to 5%. Symmetry holds its faces, which may be at a saddle point. It has doubts on spin. "}]}, {"quantity": "the field along the polarisation, in MV/cm", "methods_and_checks": ["Each is a shorted, periodic stack at 0 K, relaxed in r²SCAN+rVV10 in VASP from one domain, with interfaces that the learned potential PET-MAD proposed. The other methods are single points on that structure. The electrodes are strained onto the film, by amounts and in cells that can differ between members. An alloy is one ordered arrangement. A stack with an electrode of pure Fe, Co or Ni has collinear spin, and any other has no spin, even if it's magnetic. A barrier is the distance from the Fermi level to the film's band edge, extrapolated to its outermost cations along the straight line of the electrostatic potential at its middle's atoms, whose slope is the field. In a polar (001) fluorite that line is fitted with a tail from each face, which falls to 31% a plane, so its field is the one that the middle would have without the faces' distortions. A cubic electrode on a perovskite starts from one registry in both polarities, and otherwise each polarity has its own lowest interfaces. A change in their bonding can outweigh the imperfect screening, and reverse the sign. The barriers' changes on switching also miss our mark. Eight are a mean of 0.7 eV (130%) from measured ones, which is worse than guessing no change. SrRuO₃'s screening length on BaTiO₃ is 2.1 and 3.4 times two measured ones. An electrode twice as thick moved two stacks' changes by 0.05 eV (14 and 10%). Faces of nearly the same energy can have very different barriers, and the search can miss a lower one. Between HfO₂, Hf₀.₅Zr₀.₅O₂ and ZrO₂ on one electrode, beyond the usual shift between those films, 30% of the barriers differed by over 0.25 eV (14% of their mean), and the worst by 2.5 eV, which can reverse the change on switching. So such a difference may come from the face that was found, and not from the film or electrode."], "members": [{"member": "BaTiO₃", "note": "Its cell has 16 Å², with an electrode strained by up to 4%. It has doubts on spin and carriers that may spill into the film in r²SCAN+rVV10.", "r²SCAN+rVV10": -2.37, "PBEsol": -1.61, "LDA": -1.55, "RPBE": -1.78}, {"member": "KNbO₃", "note": "Its cell has 16 Å², with an electrode strained by up to 5%. It has doubts on spin. "}, {"member": "PbZr₀.₅Ti₀.₅O₃", "note": "Its cell has 32 Å², with an electrode strained by up to 5%. Symmetry holds its faces, which may be at a saddle point. It has doubts on spin. "}]}]}